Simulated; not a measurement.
{"formula": "NbPd5Zn", "space_group": "P4/mmm", "property": "Bader charges", "method": {"name": "r²SCAN, with Bader's analysis of the density", "program": "our DFT code", "known_error": "In our tests on over 100 crystals, our DFT code's and VASP's mean charges of an element differed by 0.01 e in the median, and by about 0.3 e at most, in perchlorates, where our DFT code's match a calculation with all the electrons."}, "notes": ["A Bader charge is not an oxidation state: in a salt it's usually smaller, and in an alloy it also counts how the atoms share the space.", "Our own script averages the atoms' charges, and gives any maximum of the density on a bond between two like atoms of a non-metal or metalloid to those atoms.", "Electrons between the atoms, as in an electride, count as an atom's unless the density has a maximum there."], "structure": {"cell": {"a": 3.984, "c": 6.896}, "sites": [["Nb", "1a", 0, 0, 0], ["Pd", "1c", 0.5, 0.5, 0], ["Pd", "4i", 0, 0.5, 0.2733], ["Zn", "1d", 0.5, 0.5, 0.5]], "relaxed_in": "r²SCAN", "starting_structure": "a calculated one from the Alexandria database"}, "values": {"mean_charges_e": {"Nb": 1.55, "Pd": -0.39, "Zn": 0.41}, "mean_basin_volumes_Å3": {"Nb": 12.7, "Pd": 17.0, "Zn": 11.6}}, "ground_state": {"method": "r²SCAN", "program": "our DFT code", "energy_above_hull_meV_per_atom": 51, "magnetic_order": "none"}, "run_times": {"this_property": ["Our DFT code, r²SCAN single point with Bader charges (7 atoms, 810 k-points): 20 s on 4 vCPUs (AMD EPYC)."]}}